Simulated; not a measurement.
{"formula": "Nb2Rh2Pd", "space_group": "C2/m", "property": "electric field gradients and quadrupole couplings", "method": {"name": "r²SCAN", "program": "our DFT code", "known_error": "In our tests on 74 crystals, 83 quadrupole couplings of various elements lay typically 10% from the measured ones, and within 25% four times in five, though small ones can be far off."}, "notes": ["The gradients are for atoms at rest. Vzz is the tensor's principal value of largest size. A coupling is the size of eQVzz/h, for the isotope's tabulated quadrupole moment Q (Stone, IAEA, INDC(NDS)-0833, 2021).", "The gradient at Pd is what is left of large parts that cancel. In our repeats of gradients over 0.3 × 10²¹ V/m² that passed our other checks, our DFT code's and VASP's sizes differed by over a quarter at 3 of 36 sites of Pd and 12 of 55 of Pt."], "caution": "Some of these results are doubtful; see the notes after them.", "structure": {"cell": {"a": 8.615, "b": 4.013, "c": 6.2, "beta": 133.5}, "sites": [["Nb", "4i", 0.4253, 0, 0.6376], ["Rh", "4i", 0.201, 0, 0.7895], ["Pd", "2a", 0, 0, 0]], "relaxed_in": "r²SCAN", "starting_structure": "a calculated one from the Alexandria database"}, "values": {"sites": {"Nb": {"Vzz_1e21_V_per_m2": 1.47, "asymmetry": 0.03, "Vzz_axis": "at 23° to its shortest bond (to Rh)", "isotope": "93Nb", "quadrupole_coupling_size_MHz": 11.4, "highest_NQR_line_MHz": 1.9}, "Rh": {"Vzz_1e21_V_per_m2": -1.5, "asymmetry": 0.75}, "Pd": {"Vzz_1e21_V_per_m2": -5.94, "asymmetry": 1.0, "isotope": "105Pd", "quadrupole_coupling_size_MHz": 94.8, "highest_NQR_line_MHz": 25.1}}}, "ground_state": {"method": "r²SCAN", "program": "our DFT code", "energy_above_hull_meV_per_atom": 77, "magnetic_order": "none"}, "notes_on_the_results": {"notes": ["By Löwdin's projections, Nb's d orbitals hold 4.20 electrons, and dxy + dx²−y² − (dxz + dyz)/2 − dz² is −0.10, with z along the axis of Vzz. These counts move charge from anions to cations, so they compare only between sites with like neighbours, and to about 0.03 electron. A positive imbalance makes Vzz more positive, but uneven p orbitals, which aren't counted, often outweigh it.", "At Rh and Pd, a coarser mesh of k-points may change the gradient by up to a quarter, or by 0.04 × 10²¹ V/m² where it is small.", "Where the asymmetry is near 1, Vzz's sign and axis say little."]}, "run_times": {"this_property": ["Our DFT code, r²SCAN single point with electric field gradients, 2 runs (5 atoms): 19 s (2,400 k-points) and 31 s (5,324 k-points) on 16 vCPUs (Intel Xeon).", "Our DFT code, r²SCAN single point (5 atoms, 1,152 k-points): 41 s on 4 vCPUs (Intel Xeon).", "Together these used 16 vCPU-minutes."]}}